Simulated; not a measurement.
{"property": "XPS core-level shifts at a defect", "host": "rutile GeO₂", "formula": "GeO2", "space_group": "P4_2/mnm", "defect": "Pt on a site of Ge", "symbol": "Pt_Ge(0)", "charge": 0, "series": ["Core-level shifts of the host's atoms around a guest on a site of Ge in rutile GeO₂"], "method": "Every value is calculated by DFT, and not measured, in the plane-wave PAW program VASP 6.6.1. The cell has 144 sites, on a lattice from r²SCAN in our DFT code, with one mean-value k-point, a cutoff of 410 eV, a finer grid for the density than usual and the PAW files Ge_d_GW, O and Pt. The start is the lowest state of this charge in an earlier search of many sites, shapes and spins, in r²SCAN and HSE06. Its relaxation is in the meta-GGA r²SCAN, as a closed shell. That state's bonds, charges and core levels are used to choose at most three atoms, within 5.5 Å of the defect. On that structure, r²SCAN, the screened hybrid HSE06 and the GGA PBEsol give each one's binding energy as the difference of two total energies (ΔSCF), without and with a whole core hole. Its electron leaves the cell, the valence electrons relax, and the atoms and the other core electrons are held. The hole has no spin, and there is no spin–orbit coupling. Such an energy holds a constant of the PAW file, so only its shift is given, from a reference in the same supercell. Our own code aligns each cell with the perfect one by its far atoms' core levels, and takes out the potential of a charged defect's images, as Kumagai and Oba's point charges (Phys. Rev. B 89, 195205) in the crystal's calculated static permittivity. Bader charges are from critic2, with the smooth valence density summed in the whole density's basins, so they can differ from all-electron ones. The warm-ups start from neutral atoms' density, which in a charged cell draws a harmless warning from VASP's mixer (BRMIX).", "definitions": "A positive shift is to a higher binding energy. It's that between two peaks of one sample, with one Fermi level, in the limit of few defects. A defect that moves the Fermi level also moves all the peaks together, which isn't counted. A charged defect's own potential is counted, with no screening by free carriers or by a nearby defect of the other sign. The initial-state part is from the Kohn–Sham core level in the ground state, and the screening part is the rest, which is negative where the electrons screen the hole better than at the reference. The final state is the one that an SCF with a closed shell reached, and there are no satellites, widths or intensities. Few atoms lie beside a dilute defect, so a shift doesn't show that its peak could be seen. A small v is a vacancy.", "lab_check": "This method missed its lab check, whose mark was a mean miss of 25%. On 36 shifts of a host's atom with one or two known bonds changed, r²SCAN's mean miss was 0.63 eV, or 56% of the measured shifts' mean size (59% in HSE06 and 52% in PBEsol). Of the 34 that were measured at 0.3 eV or more, it gave 33 the right sign and 1 almost no shift, but it gave the smaller shift of Si–H in silicon the wrong sign. All are lines of O, C, Si, Ge or As, so no metal's line was checked, and none was measured at a lone defect in a bulk crystal. They are of the same bond at a surface, at an interface or in a film, where its strain, screening and charge differ. Our shift was too large in 13 of the 14 where our defect was charged (mostly O–H), and too small in 15 of the 22 where it was neutral. On 6 shifts between two forms of a guest, mostly in heavily doped or implanted samples, r²SCAN's mean miss was 2.55 eV (89%), with every sign right. Most of that miss is from two shifts in SiO₂ between forms of opposite charge, which it made about 2.5 times too large.", "known_error": "In our tests in r²SCAN, a cell about twice as large moved 35 shifts at 16 charged defects by a mean 0.02 eV (1.5% of their mean size) and at most 0.08, and 12 shifts at 6 neutral ones by a mean 0.04 eV (6%) and at most 0.15, at a deep defect in silicon. A cutoff of 600 eV with harder PAW files for the light elements moved 20 shifts by a mean 0.01 eV (0.7%). Like atoms' core levels in the perfect cells differ by up to 0.04 eV, and mostly by under 0.01, so a shift of under 0.1 eV means little. Searching 47 defects again, with three times the random moves, found a state that was over 0.1 eV lower at 5 of their 154 stable charges (3%), all in oxides.", "notes": ["Pt's own line isn't given, as this defect is the reference for Pt's other forms in this crystal."], "lines": [{"line": "O 1s", "atom": "O4", "which": "the O whose bonds the defect changes most, or one of several such, which is on or near a site of its own, 2.0 Å from the nearest part of the defect", "neighbours_in_r²SCAN": "2 Ge at 1.86 to 1.89 Å and 1 Pt at 1.98 Å", "Bader_charge_in_r²SCAN_e": -1.14, "against": "the line of O in the perfect crystal", "shift_eV": {"r²SCAN": -0.01, "HSE06": 0.03, "PBEsol": 0.05}, "agreement_between_methods": "The three methods agree that it's within 0.1 eV of zero. They span 0.06 eV.", "parts_in_r²SCAN_eV": {"initial_state": 0.22, "screening": -0.23}, "alignment_and_images_included_in_r²SCAN_eV": 0.07, "reference_sites_in_r²SCAN": [{"neighbours": "3 Ge at 1.88 to 1.91 Å", "Bader_charge_e": -1.29}]}, {"line": "Ge 2p", "atom": "Ge9", "which": "of the Ge at and around the defect, the one with the largest initial-state shift, which is on or near a site of its own, 2.9 Å from the nearest part of the defect", "neighbours_in_r²SCAN": "6 O at 1.86 to 1.92 Å", "Bader_charge_in_r²SCAN_e": 2.59, "against": "the line of Ge in the perfect crystal", "shift_eV": {"r²SCAN": -0.16, "HSE06": -0.16, "PBEsol": -0.16}, "agreement_between_methods": "The three methods agree on the sign. They span 0.00 eV, or 0% of their mean size.", "parts_in_r²SCAN_eV": {"initial_state": -0.13, "screening": -0.03}, "alignment_and_images_included_in_r²SCAN_eV": 0.07, "reference_sites_in_r²SCAN": [{"neighbours": "6 O at 1.88 to 1.91 Å", "Bader_charge_e": 2.58}]}], "structure_in_r²SCAN": {"shape": "One Pt lies on a 6-fold site of Ge, with 6 O at 1.97 to 1.98 Å.", "largest_force_eV_per_Å": 0.01, "nearest_and_most_shifted_atoms": {"columns": "atom, x, y and z (Å from the defect's middle), Bader charge (e), and initial-state shift (eV; Ge 2p and O 1s) from its own site in the perfect crystal, or for one of the defect's own atoms from its reference", "rows": ["Pt1 0.000 0.000 0.000 +1.65 –", "O2 1.393 -1.393 0.001 -1.15 +0.35", "O3 -1.393 1.393 0.001 -1.15 +0.35", "O4 -0.877 -0.879 -1.538 -1.14 +0.22", "O5 0.878 0.878 -1.538 -1.14 +0.22", "O6 -0.878 -0.878 1.539 -1.14 +0.21", "O7 0.878 0.878 1.539 -1.14 +0.21", "Ge8 0.000 0.000 -2.921 +2.59 -0.13", "Ge9 0.000 0.000 2.923 +2.59 -0.13", "O10 -3.045 -1.339 0.001 -1.29 +0.03", "O11 1.339 3.045 0.001 -1.29 +0.03", "O12 3.045 1.338 0.001 -1.29 +0.03", "O13 -1.338 -3.046 0.001 -1.29 +0.03", "Ge14 2.214 2.214 -1.442 +2.58 -0.02", "Ge15 -2.213 -2.214 -1.442 +2.58 -0.02", "Ge16 2.214 2.213 1.444 +2.58 -0.02"]}, "primitive_cell_Å": ["0.0000 0.0000 2.8701", "4.4116 0.0000 0.0000", "0.0000 4.4116 0.0000"], "supercell_matrix": [[3, 0, 2], [-3, 2, 0], [-3, 0, 2]], "nearest_image_Å": 12.3}, "run_times": ["r²SCAN relaxation in VASP, with core levels and a triplet's single point (144 atoms): 1,213 s on 16 vCPUs (AMD EPYC).", "r²SCAN relaxation of the perfect cell in VASP, with core levels (144 atoms): 446 s on 16 vCPUs (AMD EPYC).", "r²SCAN single point in VASP, and its Bader charges in critic2, 2 runs (144 atoms): 314 to 471 s each on 16 vCPUs (AMD EPYC).", "r²SCAN single points without a core hole and with each, in VASP, from a semilocal warm-up, 3 runs (144 atoms): 334 to 771 s each on 16 vCPUs (AMD EPYC, Intel Xeon).", "HSE06 single point without a core hole, in VASP, from a semilocal warm-up, 2 runs (144 atoms): 1,291 to 1,503 s each on 16 vCPUs (AMD EPYC).", "HSE06 single point with a core hole, in VASP, from a semilocal warm-up, 4 runs (144 atoms): 765 to 1,684 s each on 16 vCPUs (AMD EPYC, Intel Xeon).", "PBEsol single points without a core hole and with each, in VASP, from a semilocal warm-up, 3 runs (144 atoms): 226 to 352 s each on 16 vCPUs (AMD EPYC).", "PBEsol single point without a core hole, in VASP, from a semilocal warm-up (144 atoms): 263 s on 16 vCPUs (AMD EPYC)."]}